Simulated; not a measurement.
{"formula": "Y3GeS2", "space_group": "P-3m1", "property": "optical response and colour of a metal", "method": {"name": "r²SCAN", "program": "dft", "known_error": "In our tests on 21 metals, its reflectance near 633 nm missed the measured one by 4 percentage points in the median, but by 19 to 28 in copper, TiN and AuAl₂, and in an earlier test by 38 in VN."}, "notes": ["The spectrum is that of independent particles, without local fields or spin–orbit coupling. The free electrons' damping isn't calculated, but taken as 0.1 eV. The transitions between bands are smeared by 0.1 eV, and their lifetimes, which would smooth peaks and dips, are left out.", "A reflectance is a flat surface's at normal incidence, and the colour is that of its mirror reflection in daylight. They and ε are means over polarisations. The film is free-standing and has that mean ε, and the sunlight is AM1.5G. The sphere is far smaller than the wavelength, and a value for a range is a mean over photon energy.", "The lowest plasmon is taken as the first energy at which ε₁ rises through zero with an ε₂ under 2, or under 5 if that zero is sharp. The strongest peak of energy loss can lie far higher. Over 8 eV ε₁ often grazes zero, so the plasmon can be many eV wide, and another zero could have counted. Its energy hasn't been tested against measurement."], "caution": "The crystal's structure or ground state is in some doubt; see the notes after the results.", "values": {"unscreened_plasma_energy_of_free_electrons_eV": 3.82, "least_unscreened_plasma_energy_over_polarisations_eV": 3.57, "polarisation_of_plasmon_and_onset": "none, as they are those of the mean ε", "lowest_plasmon_eV": 16.84, "interband_onset_eV": null, "reflectance_percent": {"450 nm": 29, "550 nm": 34, "633 nm": 37, "650 nm": 36}, "permittivity_at_633_nm": {"ε1": 3.1, "ε2": 9.7}, "interband_ε2": {"0.5 eV": 11, "0.75 eV": 11, "1 eV": 9.4, "1.25 eV": 7.6, "1.5 eV": 7.4, "2 eV": 9.4, "3 eV": 6.9, "5 eV": 5.8}, "colour_CIELAB": {"L*": 65, "a*": 2, "b*": 6, "C*": 6}, "sunlight_absorbed_by_an_opaque_piece_percent": 59, "daylight_through_a_10_nm_film_percent": 47, "width_of_hyperbolic_range_eV": 0.0, "absorption_of_a_small_sphere_in_water_um2_per_um3": {"400 to 700 nm": 20, "700 to 1350 nm": 13}, "mean_interband_ε2_from_800_to_2500_nm": 9.0}, "structure": {"cell": {"a": 4.023, "c": 9.779}, "sites": [["Y", "1a", 0, 0, 0], ["Y", "2d", "1/3", "2/3", 0.3361], ["Ge", "1b", 0, 0, 0.5], ["S", "2d", "1/3", "2/3", 0.8412]], "relaxed_in": "r²SCAN", "starting_structure": "a calculated one from the Materials Project"}, "ground_state": {"method": "r²SCAN", "program": "dft", "energy_above_hull_meV_per_atom": 64, "magnetic_order": "none"}, "notes_on_the_results": {"notes": ["The free electrons' plasma energy is 3.82 eV (3.9 across c and 3.6 along c). The mean ε₁ first rises through zero at 1.33 eV, but with an ε₂ of 8.0 that is too damped to count as a plasmon. The lowest zero that is sharp, or has little loss, is the plasmon at 16.84 eV.", "Up to 8 eV, the mean ε₂ of the transitions between bands has local peaks of 9.5 at 2.0 eV and 7.6 at 7.0 eV. It is already over 1 at 0.3 eV, the lowest energy that is looked at, so no onset is given. A clear window, in which it stays under 1 just above the plasmon, is looked for only where the plasmon lies under 5 eV.", "At 633 nm, depending on the polarisation, it reflects 36% across c and 39% along c, a contrast of 3 points.", "Between 0.5 and 5 eV, a small sphere of it in water absorbs with its most prominent peak at 3.56 eV, where its cross-section for each volume is 36 μm² per μm³ and ε is 0.42 + 6.0i for the polarisation that absorbs most. The sphere's plasmon needs ε₁ near −3.5 and a small ε₂.", "From 7.33 eV to 7.55 eV, ε₁ is negative for one polarisation and positive for another, and that is the widest of several such stretches. But to count as hyperbolic it has to be larger in size than ε₂ in both, and no such range is 0.05 eV wide. Within that stretch it comes nearest at 7.44 eV, where ε is −1.3 + 6.4i across c and 0.20 + 5.8i along c.", "The remaining notes are on the crystal's structure and ground state.", "The crystal lies 64 meV per atom above another structure of this formula, one built by analogy with a form of Ce₃GeS₂, in space group Immm."]}, "run_times": {"this_property": ["r²SCAN single point with independent-particle optics (6 atoms, 605 k-points, 85 bands, k·p interpolation between the k-points): 91 s on 4 vCPUs (Intel Xeon)."]}}